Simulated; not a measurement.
{"formula": "Ca3MgO4", "space_group": "Pmmm", "property": "phonon spectrum", "method": {"name": "harmonic phonons by finite displacements in r²SCAN", "program": "Our DFT code for the forces and phonopy 4.13 for the interpolation, with our own scripts for the force constants and sums", "known_error": "In our tests of r²SCAN, 11 of 136 crystals with a measured structure had an imaginary mode, and in 7 crystals whose lowest mode was at 20i to 73i cm⁻¹, VASP's lay within 9 cm⁻¹ of it."}, "notes": ["The force constants are from frozen waves at 14 distinct wavevectors, on a superlattice that is at least 13 Å across.", "The LO–TO splitting is from Born charges and ε∞ found by perturbation theory in our DFT code with r²SCAN.", "The optical frequencies at Γ are without the shift of the longitudinal modes.", "The zone's boundary is listed only where a wave doubles the cell.", "The dispersion's lines are in the reciprocal axes of the conventional cell, and run from Γ up to the wave that doubles the primitive cell. A point with * is interpolated, which is least sure for the lowest branches, and can make a real mode imaginary. At ζ = 0 the longitudinal modes have their shift for that direction. A mode with * that lies below the lowest calculated one may be the interpolation's own error.", "A negative frequency is an imaginary one.", "Wavevectors q are in the reciprocal axes of the conventional cell.", "The remaining notes are on the crystal's structure and ground state.", "The gap in r²SCAN is typically 20 to 30% too narrow, by our tests."], "caution": "Some of these results are doubtful; see the notes after them.", "structure": {"cell": {"a": 3.284, "b": 4.7, "c": 6.607}, "sites": [["Ca", "1a", 0, 0, 0], ["Ca", "2t", 0.5, 0.5, 0.2577], ["Mg", "1c", 0, 0, 0.5], ["O", "1e", 0, 0.5, 0], ["O", "1g", 0, 0.5, 0.5], ["O", "2s", 0.5, 0, 0.2707]], "relaxed_in": "r²SCAN", "starting_structure": "a calculated one from the Open Quantum Materials Database"}, "values": {"has_imaginary_modes": true, "most_imaginary_frequency_cm-1": -104, "most_imaginary_at": "q = (1/2, 0, 0)", "highest_frequency_cm-1": 614, "optical_frequencies_at_gamma_cm-1": [-102, 155, 205, 212, 214, 226, 242, 243, 246, 256, 324, 325, 329, 334, 345, 372, 398, 428, 449, 464, 539], "highest_longitudinal_frequency_at_gamma_cm-1": 614, "frequencies_at_zone_boundary_cm-1": {"q = (1/2, 0, 0)": [-104, 154, 201, 208, 209, 209, 214, 226, 254, 263, 272, 298, 314, 321, 340, 358, 380, 383, 388, 400, 427, 449, 457, 543], "q = (1/2, 0, 1/2)": [-103, 183, 210, 211, 212, 213, 218, 221, 254, 275, 282, 299, 301, 310, 338, 367, 381, 392, 396, 408, 420, 446, 454, 519], "q = (0, 0, 1/2)": [-101, 103, 116, 120, 134, 198, 200, 209, 209, 236, 254, 291, 304, 306, 324, 329, 341, 385, 393, 409, 427, 441, 555, 608], "q = (1/2, 1/2, 1/2)": [131, 188, 193, 201, 208, 218, 221, 252, 258, 260, 300, 341, 342, 351, 370, 374, 377, 394, 403, 417, 428, 449, 472, 518], "q = (0, 1/2, 1/2)": [140, 140, 164, 180, 180, 189, 190, 191, 205, 239, 253, 279, 310, 314, 321, 332, 337, 379, 389, 423, 469, 513, 560, 562], "q = (0, 1/2, 0)": [144, 147, 150, 153, 166, 174, 180, 203, 215, 241, 248, 248, 255, 280, 332, 367, 386, 409, 409, 424, 449, 499, 537, 558], "q = (1/2, 1/2, 0)": [146, 162, 183, 184, 215, 244, 249, 250, 251, 258, 287, 287, 348, 353, 367, 378, 379, 410, 413, 426, 428, 430, 460, 541]}, "dispersion_cm-1": {"(ζ, 0, 0)": {"ζ = 0": [-102, 0, 0, 0, 158, 205, 214, 216, 226, 242, 246, 256, 302, 324, 325, 334, 345, 372, 390, 398, 449, 464, 539, 604], "ζ = 1/8*": [-103, 61, 65, 106, 173, 201, 223, 227, 239, 242, 250, 254, 315, 325, 328, 332, 344, 371, 396, 397, 443, 455, 525, 599], "ζ = 1/4*": [-106, 111, 127, 196, 198, 201, 214, 234, 244, 246, 263, 280, 306, 323, 340, 343, 365, 372, 392, 407, 427, 439, 492, 583], "ζ = 7/24*": [-106, 124, 146, 201, 203, 211, 222, 232, 243, 245, 267, 284, 312, 318, 339, 349, 373, 375, 391, 410, 421, 437, 480, 576], "ζ = 3/8*": [-105, 144, 180, 202, 205, 209, 225, 236, 249, 256, 272, 288, 308, 325, 339, 356, 378, 382, 389, 409, 419, 443, 460, 560], "ζ = 1/2": [-104, 154, 201, 208, 209, 209, 214, 226, 254, 263, 272, 298, 314, 321, 340, 358, 380, 383, 388, 400, 427, 449, 457, 543]}, "(0, ζ, 0)": {"ζ = 0": [0, 0, 0, 136, 155, 205, 212, 214, 226, 242, 243, 246, 266, 324, 325, 329, 340, 372, 398, 424, 428, 464, 539, 605], "ζ = 1/8*": [44, 45, 72, 139, 155, 206, 206, 209, 222, 244, 244, 246, 255, 329, 331, 338, 345, 372, 396, 427, 429, 468, 540, 602], "ζ = 1/4*": [85, 87, 131, 152, 156, 190, 201, 209, 215, 236, 245, 245, 247, 321, 330, 367, 371, 372, 392, 426, 440, 476, 541, 590], "ζ = 3/8*": [120, 123, 153, 155, 173, 178, 188, 207, 213, 235, 243, 247, 248, 301, 331, 368, 388, 397, 397, 424, 448, 489, 539, 570], "ζ = 1/2": [144, 147, 150, 153, 166, 174, 180, 203, 215, 241, 248, 248, 255, 280, 332, 367, 386, 409, 409, 424, 449, 499, 537, 558]}, "(0, 0, ζ)": {"ζ = 0": [-102, 0, 0, 0, 155, 205, 212, 214, 226, 243, 246, 256, 315, 325, 326, 329, 334, 345, 398, 428, 449, 464, 521, 614], "ζ = 1/8*": [-102, 30, 32, 53, 152, 206, 211, 212, 221, 241, 248, 268, 306, 326, 329, 332, 334, 345, 400, 428, 448, 455, 528, 613], "ζ = 1/4*": [-101, 59, 64, 105, 143, 186, 207, 211, 236, 239, 251, 284, 284, 329, 330, 331, 343, 343, 404, 428, 435, 446, 540, 611], "ζ = 3/8*": [-101, 85, 95, 130, 154, 158, 208, 210, 234, 237, 253, 278, 298, 319, 327, 329, 342, 365, 408, 412, 427, 443, 551, 609], "ζ = 1/2": [-101, 103, 116, 120, 134, 198, 200, 209, 209, 236, 254, 291, 304, 306, 324, 329, 341, 385, 393, 409, 427, 441, 555, 608]}}, "density_of_states": {"bin_width_cm-1": 40, "percent_of_modes": [0, 1, 2, 5, 9, 14, 13, 7, 11, 12, 9, 5, 2, 4, 2, 0], "percent_imaginary": 1.8}, "mean_frequency_cm-1": null, "zero_point_energy_meV_per_atom": null, "vibrational_entropy_J_per_K_mol_atoms": null, "isochoric_heat_capacity_J_per_K_mol_atoms": null}, "ground_state": {"method": "r²SCAN", "program": "our DFT code", "energy_above_hull_meV_per_atom": 85, "magnetic_order": "none"}, "notes_on_the_results": {"notes": ["There are imaginary modes at 5 of the 14 wavevectors that were calculated. The lowest calculated mode is 104i cm⁻¹ at q = (1/2, 0, 0). It has 51% of its kinetic energy on Mg and 49% on O, and moves the atoms mostly along b. O moves furthest. So the crystal would distort at 0 K, unless zero-point motion prevents it. Heat can make such a structure stable, which harmonic phonons can't show.", "The sums over the modes don't count as values, since they need every mode to be real. With every imaginary mode, which is 1.8% of all, taken as a real one of the same size, the sums over the zone give a mean frequency of 304 cm⁻¹, a zero-point energy of 56.6 meV per atom, and at 298 K an entropy of 20.1 and a heat capacity of 20.6 J/(K·mol of atoms)."]}, "run_times": {"this_property": ["Our DFT code, r²SCAN single point, 44 runs: from 8 s (8 atoms, 128 k-points) to 20 s (16 atoms, 64 k-points) on 4 vCPUs (AMD EPYC), summing to 11 min.", "Our DFT code, r²SCAN single point, 41 runs (32 atoms, 32 k-points): 8 to 26 s each on 16 vCPUs, summing to 8.5 min.", "Our DFT code, r²SCAN DFPT permittivity and Born charges with their ground state (8 atoms, 96 k-points, further k-points of its own for the field's response): 15 s on 4 vCPUs (AMD EPYC).", "phonopy, phonon spectrum and thermal properties from given force constants (8 atoms): 3 s on 4 vCPUs (AMD EPYC).", "phonopy, phonon density of states from given force constants (8 atoms): 2 s on 4 vCPUs (AMD EPYC).", "phonopy, phonon dispersion from given force constants (8 atoms): 2 s on 4 vCPUs (AMD EPYC).", "Together these used 3.0 vCPU-hours."]}}